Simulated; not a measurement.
{"formula": "Y2Ag3ScS6", "space_group": "C2/m", "property": "refractive index and optical absorption", "method": {"name": "r²SCAN by independent particles, moved to HSE06's gap, without excitons, local fields, phonons or spin–orbit coupling", "program": "dft", "known_error": "In our tests on 54 crystals with direct gaps over 1.2 eV, it missed the refractive index measured below the gap by 3% on average, while Abbe numbers were about a quarter too high, and absorption near the edge was often only half the measured."}, "notes": ["The onsets share the error of HSE06's gap. In our tests on 80 compounds of Cu or Ag, HSE06 missed the measured gap by 0.35 eV on average, and was usually too narrow.", "Coordinates of k are in the reciprocal axes of the conventional cell.", "The remaining notes are on the crystal's structure and ground state.", "r²SCAN puts Cu's and Ag's filled d levels too high, so such a compound's gap is typically 0.6 to 1.1 eV too narrow, and can close."], "caution": "Some of these results are doubtful; see the notes after them.", "structure": {"cell": {"a": 15.655, "b": 3.93, "c": 8.898, "beta": 104.52}, "sites": [["Ag", "2a", 0, 0, 0], ["Ag", "4i", 0.332, 0, 0.706], ["Y", "4i", 0.3379, 0, 0.1757], ["Sc", "2c", 0, 0, 0.5], ["S", "4i", 0.1584, 0, 0.0422], ["S", "4i", 0.1689, 0, 0.6191], ["S", "4i", 0.4871, 0, 0.6903]], "relaxed_in": "r²SCAN", "starting_structure": "a calculated one from the Alexandria database"}, "values": {"refractive_index_at_long_wavelengths": 2.48, "electronic_permittivity": 6.17, "refractive_index_at_589_nm": 2.64, "refractive_index_at_589_nm_by_polarisation": {"along b": 2.57, "at 16° from c": 2.6, "at 31° from a": 2.75}, "birefringence_at_long_wavelengths": 0.15, "birefringence_at_589_nm": 0.177, "abbe_number": null, "onset_of_direct_absorption_at_1_per_μm_eV": 2.99, "onset_above_band_gap_eV": 0.46, "onset_of_direct_absorption_at_10_per_μm_eV": 3.54, "direct_absorption_at_589_nm_per_μm": 0, "efficiency_of_an_ideal_solar_cell_0.5_μm_thick_by_direct_absorption_percent": 4.0}, "ground_state": {"method": "r²SCAN", "program": "dft", "energy_above_hull_meV_per_atom": 38, "magnetic_order": "none"}, "notes_on_the_results": {"notes": ["Every transition is moved up by 0.81 eV, which makes the least direct gap 2.87 eV, as in HSE06. The band gap in HSE06 is 2.53 eV, and without phonons nothing is absorbed between the two.", "The transition across r²SCAN's least direct gap, at the zone-boundary point k = (1, 0, −0.5), is weak: its Kane energy 2|p|²/m is 0.44 eV, as a mean over polarisations. The first transition at that point whose mean Kane energy is 1 eV or more lies 0.78 eV higher.", "Some polarisation reaches 1 per μm at 2.87 eV, and at 3.33 eV all of them do, a spread of 0.45 eV. The first polarisation lies at 20° from c and the last nearly perpendicular to the bc plane, 78° apart.", "Up to 10 eV, the mean ε₂, smoothed, has a peak of 8.9 at 6.5 eV.", "The mean index rises by 0.1411 from 656 to 486 nm, for an Abbe number of 11.6, which doesn't count, since with phonons the crystal would absorb some of that light across its indirect gap.", "Sunlight (AM1.5G) offers 5.8 mA/cm² above the band gap of 2.53 eV, of which a film 500 nm thick on a mirror, with no reflection at its front, absorbs 2.0 by direct transitions. With only the radiative loss of a perfect absorber with that gap, a film's efficiency would be 4.0%. With so indirect a gap a real film also absorbs with a phonon's help, as silicon does, and could be far more efficient.", "The remaining notes are on the crystal's structure and ground state.", "The crystal's relaxation moved far from the starting structure."]}, "run_times": {"this_property": ["HSE06 single point with band energies (12 atoms, 36 k-points, bands at 5 k-points): 25 s on 16 vCPUs (AMD EPYC).", "r²SCAN single point with independent-particle optics, 2 runs (12 atoms, 80 k-points): 19 s (1 k-point for the optics, 36 empty bands) and 12 min (65 empty bands) on 4 vCPUs (AMD EPYC).", "Together these used 54 vCPU-minutes."]}}